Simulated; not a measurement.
{"formula": "Cu2ScInO4", "space_group": "P-3m1", "property": "point defect", "of": {"defect": "Cu on Sc's site"}, "method": {"name": "HSE06 supercell at one k-point, with the atoms held where r²SCAN left them after a search in PBEsol, and corrected for its size", "program": "VASP 6.6.1, with our DFT code for the band gap and the permittivities, and pydefect 0.10.1 for the correction"}, "notes": ["Charges from 0 to −4 were calculated, in a supercell of 72 atoms whose images lie 9.8 Å apart. There, at one mean-value k-point, away from Γ, VASP relaxed 20 defect structures with PBEsol, and then, with r²SCAN, the best at each charge that the defect held. A relaxation stops, often at its first step in the second functional, once it is predicted to gain under 4 meV more in the first or 8 meV in the second, and that gain is counted. One that runs out of steps may have up to 50 meV left. The size correction (after Kumagai and Oba) uses a static permittivity of 7.3 to 12.2 by axis.", "Each charge's spin was chosen at a k-point that splits degenerate levels, and in PBEsol unless another came close there, so a higher one may be the true one. Only the nearest neighbours are listed, so longer bonds may be left out.", "The remaining notes are on the crystal's structure and ground state.", "r²SCAN binds monovalent Cu in oxides too weakly against divalent Cu and the metal, by about 0.1 eV for each Cu atom in our test against measurement. So it makes Cu₂O unstable against CuO and Cu, though the real one is stable.", "r²SCAN puts Cu's and Ag's filled d levels too high, so such a compound's gap is typically 0.8 to 1.5 eV too narrow, and can close."], "caution": "Some of these results are doubtful; see the notes after them.", "values": {"host_band_gap_eV": 2.11, "stable_charges": [0, -1], "further_charges_may_be_stable": true, "transition_levels": [{"charges": "0/-1", "above_valence_band_eV": 0.19, "below_conduction_band_eV": 1.92}]}, "structure": {"cell": {"a": 3.26, "c": 11.46}, "sites": [["Cu", "2d", "1/3", "2/3", 0.2455], ["Sc", "1a", 0, 0, 0], ["In", "1b", 0, 0, 0.5], ["O", "2d", "1/3", "2/3", 0.0871], ["O", "2d", "1/3", "2/3", 0.4056]], "relaxed_in": "r²SCAN", "starting_structure": "a calculated one from the Open Quantum Materials Database"}, "ground_state": {"method": "r²SCAN", "program": "our DFT code", "energy_above_hull_meV_per_atom": 19, "magnetic_order": "none"}, "notes_on_the_results": {"notes": ["VASP then ran HSE06 on three of the defect's structures and on the perfect cell, with the atoms held. Those are the states that were stable in r²SCAN or might become so, with any other spin that lay lowest in PBEsol but that neither of the two could hold, and the hybrid hasn't tested any other charge. The valence-band top is the perfect cell's highest level, moved by r²SCAN's step from its k-point to the true top, and the gap of 2.1 eV is HSE06's by our DFT code.", "As the Fermi level rises through the gap, the defect's charge goes from 0 to −1. (0/−1) lies 0.19 eV above the valence-band top and 1.92 eV below the conduction-band bottom. No positive state was found to be stable in the gap.", "Counting from the valence-band top, the study from r²SCAN's energies, in the same gap, has (0/−1) at 1.11 eV.", "At a charge of −1, with one unpaired electron and 73% of the atoms' spin on one Cu, it has 6 O at 2.06 to 2.38 Å, where Sc had 6 O at 2.13 Å. At a charge of 0, with two unpaired electrons and 42% of the atoms' spin on one Cu, it has 6 O at 2.11 Å, where Sc had 6 O at 2.13 Å.", "Where Cu has a partly filled d or f shell, its levels are less sure, since its structures and spins come from semilocal functionals, and a hybrid too can misplace such a shell. No run was made at a positive charge, since the search stops where PBEsol shows no level of the defect's own for more holes, so such a state isn't ruled out."], "on_the_method": {"known_error": "This sort of defect wasn't checked systematically, but donors' levels deeper than 0.1 eV were 0.3 eV from measured ones on average, and anion vacancies' 0.5 eV."}}, "run_times": {"this_property": ["Our DFT code, r²SCAN single point (8 atoms, 98 k-points): 5 s on 4 vCPUs (Intel Xeon).", "Our DFT code, HSE06 single point with band energies (8 atoms, 192 k-points, bands at 4 k-points): 53 s on 16 vCPUs (Intel Xeon).", "Our DFT code, r²SCAN single point with band energies (8 atoms, 225 k-points, bands at 4 k-points): 4 s on 4 vCPUs (Intel Xeon).", "Our DFT code, r²SCAN DFPT Γ-point phonons, permittivity and Born charges with their ground state (8 atoms, 192 k-points, further k-points of its own for the field's response): 23 s on 16 vCPUs (AMD EPYC).", "pydefect, finite-size charge corrections, 18 runs: 2 to 3 s each on 4 vCPUs, summing to 43 s.", "Its runs, timed or not, include those on the perfect crystal, and the semilocal search for the defect's structures."]}}